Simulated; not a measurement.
{"material": "amorphous Zr₃₉Te₆₁ oxide", "family": "optical oxide films and glasses", "design": {"base": "Te", "second": "Zr", "second_percent": 39, "third": null, "third_percent": 0, "fourth": null, "fourth_percent": 0}, "nominal_atomic_percent": {"O": 66.67, "Te": 20.33, "Zr": 13.0}, "method": "One cell of this glass, which learned potentials quenched from the melt and DFT then relaxed. One cell's values scatter about the glass's. Springs kept the hot anions from pairing. So fast a quench leaves more disorder than a real glass has, and the composition may really crystallise or unmix. VASP then calculated the cells in r²SCAN+rVV10 at one k-point, without spin. A cell counts as relaxed if no force is over 0.15 eV/Å. A learned potential proposes how the ions follow a strain or a field, and directions in which it slides are pinned. That can leave one cell's modulus a fifth too high. The moduli are Voigt's averages, an upper bound. Neighbours are counted within 1.32 times the cation's usual distance to its three nearest anions, and their means are over the cations. The mean bond length averages each kind of bond's median. The formation energy is from the elements' crystals and molecules, whose runs had their own cutoff and k-meshes, with no correction. The electrons' responses are plain r²SCAN's. The spectrum is of independent electrons on a finer mesh, with the empty bands raised by HSE06's shift. Tauc's line is fitted where α is 30,000 to 200,000 per cm, and no gap is given where it ends well below the cells' lowest transitions. The index is at 633 nm, from ε∞ in a finite field, with that spectrum's dispersion.", "check_against_measurements": {"summary": "Against measurements on dense films and bulk glasses of oxides and oxynitrides, this method's mean error, and its root-mean-square error in a change, were: density 1% low and 5% (45 cases); Young's modulus 18% low and 21% (29 cases); index 1% high and 3% (34 cases); dielectric constant κ 3% low and 37% (76 cases); Tauc gap 13% low and 23% (31 cases, and 1 with no value). Over amorphous materials of all sorts, they were 1% high and 2% for 50 bond lengths, and 1% high and 13% for 53 coordination numbers. No formation energy or thermal conductivity was compared.", "properties": {"density": {"bar": "met", "least_change_taken_as_resolved": "12%"}, "Young's modulus": {"bar": "missed, with an error in a change of 21% (23% among films), against a bar of 11% and 64% for predicting no change", "least_change_taken_as_resolved": "26%"}, "refractive index": {"bar": "missed, with an error in a change of 4.1% among films, against a bar of 3.5% and 19% for predicting no change", "least_change_taken_as_resolved": "7%"}, "dielectric constant κ": {"bar": "missed, with an error in a change of 37% (45% among films), against a bar of 15% and 90% for predicting no change", "least_change_taken_as_resolved": "57%"}, "Tauc gap": {"bar": "missed, with an error in a change of 23%, against a bar of 9% and 39% for predicting no change", "least_change_taken_as_resolved": "26%"}, "mean bond length": {"bar": "missed, with an error in a change of 2.7% among films, against a bar of 2% and 22% for predicting no change", "least_change_taken_as_resolved": "4%"}, "mean coordination number": {"bar": "missed, with an error in a change of 13% (15% among films), against a bar of 10% and 69% for predicting no change", "least_change_taken_as_resolved": "17%"}}}, "known_limit": "In the comparison with measurements, five of nine films with much La or Zr had a calculated κ of 1.6 to 1.8 times the measured one, though two of LaLuO₃ had a third too little. So a rise in κ that comes from adding either may not be real.", "atoms_in_the_cell": {"O": 68, "Te": 21, "Zr": 13}, "density_g_per_cm3": 5.255, "youngs_modulus_gpa": 59.787, "mean_coordination": 4.794, "mean_bond_length_angstrom": 2.037, "formation_energy_ev_per_atom": -2.062, "bulk_modulus_gpa": 46.788, "shear_modulus_gpa": 23.227, "failures": [], "structure_from_the_learned_potential": {"cubic_cell_side_angstrom": 11.616, "positions_angstrom": {"O": [[4.763, 5.274, 3.153], [11.095, 6.646, 7.146], [9.548, 2.656, 5.079], [3.995, 3.633, 8.326], [6.909, 0.084, 4.083], [7.28, 1.581, 11.295], [8.839, 1.939, 1.959], [2.427, 2.692, 2.495], [10.165, 8.04, 3.804], [5.439, 0.071, 1.232], [10.035, 10.001, 1.64], [8.99, 8.664, 8.811], [6.716, 4.244, 9.095], [3.993, 0.318, 4.688], [0.106, 1.42, 0.707], [3.23, 1.21, 0.258], [0.923, 2.101, 4.957], [3.047, 4.038, 5.0], [1.264, 11.336, 6.057], [0.75, 5.396, 0.435], [7.486, 10.064, 1.82], [6.245, 8.723, 9.128], [10.616, 7.649, 0.748], [4.977, 6.272, 8.379], [10.181, 4.045, 7.525], [5.919, 0.655, 6.413], [4.007, 9.414, 8.362], [9.838, 4.882, 0.632], [3.462, 5.898, 1.079], [8.935, 0.213, 6.112], [1.697, 10.958, 0.98], [1.702, 5.749, 3.29], [4.821, 9.712, 2.99], [5.581, 5.717, 11.073], [1.547, 2.705, 10.671], [11.586, 4.162, 9.626], [3.71, 7.906, 10.6], [4.287, 6.55, 5.603], [1.529, 5.025, 7.489], [11.553, 3.806, 2.22], [9.739, 2.454, 10.914], [6.407, 9.761, 6.776], [6.976, 7.09, 6.659], [11.142, 10.519, 10.876], [3.679, 0.02, 7.463], [7.27, 2.849, 6.807], [1.541, 2.013, 7.687], [1.329, 8.751, 10.835], [6.885, 8.66, 4.29], [5.036, 11.137, 10.263], [5.745, 1.613, 8.993], [11.404, 4.714, 4.982], [4.07, 9.207, 5.787], [0.748, 8.749, 5.729], [1.748, 7.721, 1.389], [7.063, 4.394, 1.441], [4.952, 2.474, 1.674], [4.776, 3.372, 10.931], [10.642, 10.77, 8.138], [2.989, 5.189, 10.043], [0.785, 9.505, 3.101], [9.121, 8.884, 6.069], [8.029, 8.696, 11.356], [2.318, 7.725, 7.435], [0.544, 6.685, 9.611], [7.625, 11.426, 8.69], [1.563, 10.1, 8.717], [7.119, 3.035, 3.862]], "Te": [[1.419, 0.668, 11.179], [7.416, 2.509, 8.647], [4.116, 1.377, 6.229], [8.346, 3.706, 2.618], [3.001, 6.91, 2.634], [10.713, 5.699, 8.863], [4.745, 4.834, 5.03], [1.297, 6.548, 6.363], [8.853, 8.554, 1.563], [0.263, 1.243, 6.497], [11.393, 9.436, 9.334], [11.115, 9.535, 4.472], [7.676, 7.705, 9.729], [4.874, 4.817, 9.55], [3.584, 1.241, 2.224], [8.111, 7.576, 5.186], [5.668, 9.826, 1.332], [11.042, 5.852, 1.752], [8.989, 1.029, 0.249], [9.708, 4.408, 5.73], [3.12, 9.623, 10.123]], "Zr": [[2.022, 6.725, 11.037], [0.401, 9.42, 1.085], [2.419, 9.773, 6.766], [8.77, 10.38, 7.446], [5.691, 10.359, 4.822], [1.267, 3.721, 3.814], [1.965, 3.652, 8.829], [5.087, 4.515, 1.098], [5.292, 1.328, 11.124], [11.437, 3.399, 0.06], [5.141, 7.89, 7.169], [7.701, 1.467, 5.247], [5.701, 11.017, 8.345]]}}, "structure_relaxed_by_dft": {"cubic_cell_side_angstrom": 11.611, "positions_angstrom": {"O": [[4.382, 5.279, 3.26], [11.097, 6.696, 7.183], [9.621, 2.527, 5.218], [4.046, 3.646, 8.355], [6.813, 0.114, 4.041], [7.355, 1.559, 11.307], [9.071, 1.723, 2.014], [2.461, 2.757, 2.537], [10.22, 8.007, 3.773], [5.512, 0.142, 1.254], [10.061, 9.975, 1.67], [8.97, 8.616, 8.804], [6.736, 4.263, 9.047], [3.931, 0.312, 4.773], [0.352, 1.402, 0.778], [3.297, 1.296, 0.329], [0.847, 2.041, 4.895], [2.883, 4.037, 5.126], [1.257, 11.337, 6.069], [0.773, 5.332, 0.441], [7.503, 10.038, 1.819], [6.253, 8.726, 9.144], [10.567, 7.687, 0.665], [5.023, 6.261, 8.423], [10.083, 4.161, 7.433], [5.913, 0.624, 6.419], [4.0, 9.379, 8.363], [9.896, 4.828, 0.33], [3.5, 5.978, 1.099], [8.878, 0.12, 6.023], [1.837, 10.838, 0.909], [1.561, 5.737, 3.239], [4.821, 9.776, 2.98], [5.666, 5.776, 11.059], [1.594, 2.66, 10.556], [11.563, 4.089, 9.516], [3.719, 7.85, 10.581], [4.168, 6.506, 5.725], [1.521, 5.068, 7.476], [11.5, 3.766, 2.155], [9.876, 2.206, 10.925], [6.387, 9.729, 6.79], [6.915, 7.052, 6.555], [11.215, 10.511, 10.848], [3.689, 0.02, 7.526], [7.261, 2.813, 6.792], [1.601, 2.054, 7.569], [1.352, 8.693, 10.78], [6.876, 8.697, 4.266], [5.03, 11.178, 10.281], [5.813, 1.632, 8.993], [11.333, 4.693, 4.951], [4.057, 9.179, 5.791], [0.74, 8.757, 5.705], [1.699, 7.689, 1.37], [6.794, 5.474, 2.143], [5.02, 2.622, 1.762], [4.928, 3.432, 10.973], [10.635, 10.702, 8.102], [3.044, 5.164, 10.061], [0.809, 9.522, 3.089], [9.074, 8.796, 6.029], [8.009, 8.661, 11.363], [2.272, 7.741, 7.434], [0.546, 6.59, 9.608], [7.648, 11.386, 8.668], [1.565, 10.082, 8.72], [7.211, 3.096, 3.903]], "Te": [[1.571, 0.637, 11.206], [7.46, 2.539, 8.624], [4.135, 1.365, 6.295], [8.019, 3.795, 2.267], [2.905, 6.89, 2.674], [10.69, 5.656, 8.834], [4.582, 4.811, 5.09], [1.248, 6.575, 6.358], [8.907, 8.507, 1.536], [0.263, 1.251, 6.478], [11.399, 9.421, 9.315], [11.115, 9.519, 4.431], [7.665, 7.686, 9.744], [4.923, 4.814, 9.596], [3.689, 1.381, 2.276], [8.056, 7.536, 5.102], [5.692, 9.892, 1.339], [10.927, 5.667, 1.672], [9.019, 0.88, 0.373], [9.607, 4.338, 5.593], [3.134, 9.555, 10.123]], "Zr": [[2.006, 6.675, 11.046], [0.422, 9.389, 1.068], [2.414, 9.776, 6.762], [8.748, 10.329, 7.381], [5.672, 10.359, 4.831], [1.199, 3.707, 3.806], [1.998, 3.664, 8.78], [5.237, 4.735, 1.223], [5.395, 1.386, 11.141], [11.458, 3.29, 11.578], [5.126, 7.859, 7.19], [7.698, 1.499, 5.155], [5.731, 11.002, 8.385]]}}, "run_times": ["melt and quench on the learned potential PET-MAD-S 1.6 (with VASP's single points, to correct its pressure), 6 runs (99 to 102 atoms): 4,211 to 6,076 s each on 4 vCPUs (AMD EPYC, Intel Xeon).", "r²SCAN+rVV10 relaxation in VASP, 6 runs (99 to 102 atoms): 504 to 4,029 s each on 16 vCPUs (AMD EPYC).", "r²SCAN response to a field in VASP, 4 runs (99 to 102 atoms): 2,239 to 5,151 s each on 16 vCPUs (AMD EPYC).", "r²SCAN+rVV10 force constants in VASP, 4 runs (99 to 102 atoms): 815 to 1,045 s each on 16 vCPUs (AMD EPYC).", "r²SCAN+rVV10 elastic constants in VASP, 6 runs (99 to 102 atoms): 846 to 1,831 s each on 16 vCPUs (AMD EPYC, Intel Xeon).", "HSE06 levels in VASP, 4 runs (99 to 102 atoms): 312 to 1,499 s each on 16 vCPUs (AMD EPYC).", "r²SCAN optical spectrum in VASP, 4 runs (99 to 102 atoms): 605 to 1,761 s each on 16 vCPUs (AMD EPYC, Intel Xeon)."]}